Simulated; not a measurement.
{"formula": "SrScO(AsO4)", "space_group": "C2/c", "property": "Seebeck coefficient against doping and temperature", "of": {"carriers": "holes"}, "method": {"name": "Boltzmann equation at a constant relaxation time, on HSE06's bands with spin–orbit coupling, as our own script fitted them to its levels and r²SCAN's", "program": "The DFT code and BoltzTraP2 26.3.1", "known_error": "In our only tests with gaps over 1 eV in r²SCAN, on three oxides and TiCoSb, whose gaps reach 2.2 eV, it fell short of all 14 measured coefficients, typically by a third."}, "notes": ["BoltzTraP2 interpolated the bands from 325 k-points that symmetry leaves distinct, and misses further points near the edges by about 1 meV.", "Each mass is that of one parabolic band with as many holes and the same conductivity or Seebeck coefficient.", "While one sign of carrier conducts, the coefficient depends on how the relaxation time changes with energy, and not on its length. The second set of values has scattering in proportion to the density of states, which in doped crystals missed measurements by more, nearly always falling short, and sometimes had the wrong sign.", "Doping only moves the Fermi level in the static crystal's bands, which is crude at 10²¹ per cm³. Phonon drag and polarons are left out, and whether the crystal can be so doped or so heated isn't calculated.", "The remaining notes are on the crystal's structure and ground state.", "The gap in r²SCAN is typically 20 to 30% too narrow, by our tests."], "caution": "Some of these results are doubtful; see the notes after them.", "values": {"net_doping_per_cm3": [1e+18, 1e+19, 1e+20, 1e+21], "seebeck_coefficient_microvolt_per_K": {"300 K": [716, 518, 319, 116], "600 K": [763, 565, 366, 166], "900 K": [794, 596, 397, 198]}, "seebeck_coefficient_with_scattering_by_density_of_states_microvolt_per_K": {"300 K": [704, 506, 311, 116], "600 K": [745, 546, 347, 141], "900 K": [768, 569, 370, 168]}, "seebeck_coefficient_by_axis_microvolt_per_K": {"best conducting": {"300 K": [717, 518, 320, 116], "600 K": [762, 564, 365, 165], "900 K": [792, 594, 395, 196]}, "second": {"300 K": [636, 438, 242, 124], "600 K": [824, 626, 432, 266], "900 K": [877, 678, 480, 284]}, "third": {"300 K": [673, 475, 284, 192], "600 K": [859, 661, 466, 281], "900 K": [910, 712, 513, 314]}}, "conductivity_over_relaxation_time_1e18_per_ohm_m_s": {"300 K": [0.021, 0.2, 2.0, 19], "600 K": [0.017, 0.17, 1.7, 16], "900 K": [0.014, 0.14, 1.4, 13]}, "conductivity_over_relaxation_time_by_axis_1e18_per_ohm_m_s": {"best conducting": {"300 K": [0.061, 0.61, 6.1, 58], "600 K": [0.051, 0.51, 5.1, 47], "900 K": [0.04, 0.4, 4.0, 37]}, "second": {"300 K": [0.00049, 0.0049, 0.044, 0.21], "600 K": [0.00038, 0.0038, 0.038, 0.38], "900 K": [0.00043, 0.0043, 0.044, 0.46]}, "third": {"300 K": [0.00019, 0.0019, 0.017, 0.12], "600 K": [0.00021, 0.0021, 0.021, 0.23], "900 K": [0.00028, 0.0028, 0.028, 0.3]}}, "fermi_level_below_the_valence_band_top_eV": {"300 K": [-0.15, -0.09, -0.03, 0.05], "600 K": [-0.36, -0.24, -0.12, 0.02], "900 K": [-0.58, -0.4, -0.22, -0.03]}, "conductivity_mass_in_electron_masses": {"300 K": [1.4, 1.4, 1.4, 1.5], "600 K": [1.6, 1.6, 1.7, 1.8], "900 K": [2.1, 2.1, 2.1, 2.2]}, "seebeck_mass_in_electron_masses": {"300 K": [5.6, 5.6, 5.5, 4.3], "600 K": [4.0, 4.0, 4.0, 3.6], "900 K": [3.4, 3.4, 3.4, 3.2]}, "highest_power_factor_over_relaxation_time_1e10_W_per_m_K2_s": {"300 K": 32, "600 K": 44, "900 K": 49}, "doping_at_that_power_factor_per_cm3": {"300 K": 5e+20, "600 K": 8e+20, "900 K": 1e+21}, "seebeck_coefficient_at_that_power_factor_microvolt_per_K": {"300 K": 182, "600 K": 186, "900 K": 198}, "gap_of_these_bands_eV": 4.76}, "structure": {"cell": {"a": 6.966, "b": 9.352, "c": 7.308, "beta": 112.55}, "sites": [["Sr", "4e", 0, 0.3272, 0.25], ["Sc", "4a", 0, 0, 0], ["As", "4e", 0, 0.6804, 0.25], ["O", "4e", 0, 0.0761, 0.25], ["O", "8f", 0.1046, 0.2159, 0.6214], ["O", "8f", 0.1743, 0.4285, 0.9176]], "relaxed_in": "r²SCAN", "starting_structure": "a calculated one from the Alexandria database"}, "ground_state": {"method": "r²SCAN", "program": "dft", "energy_above_hull_meV_per_atom": 30, "magnetic_order": "none"}, "notes_on_the_results": {"notes": ["The bands are r²SCAN's, corrected by a fit to HSE06's own levels at 40 k-points. Near the edges the fit misses a point that is left out of it by about 2 meV, on average.", "The bands have a gap of 4.76 eV, against a gap of 3.57 eV in r²SCAN with spin–orbit coupling.", "Within 0.3 eV of their top, the valence bands have maxima at Γ (one valley), at the zone-boundary point k = (0, 1, 0) (one valley, 0.12 eV lower) and at Γ (one valley, 0.30 eV lower). Here k is in the reciprocal axes of the conventional cell. Valleys with a barrier of under 15 meV between them count as one.", "The values without an axis are for grains of all orientations side by side. In so low a symmetry the axes are the conductivity's principal ones, which are found anew at each doping and temperature. It can conduct under 5% as well along the second and along the third as it does at best, so the coefficient there is of little use.", "The highest power factor is sought among the dopings of 10¹⁷ to 10²¹ per cm³ that give the coefficient the carriers' own sign, and leave the Fermi level within 0.5 eV of the gap. At 900 K it is still rising at one of those limits."]}, "run_times": {"this_property": ["r²SCAN+SOC single point with band energies, 7 runs (16 atoms, 45 k-points): from 11 s (bands at 10 k-points) to 38 s (bands at 87 k-points) on 16 vCPUs, summing to 3.2 min.", "Gaussian-process model of a hybrid's correction to the bands, 3 runs: 1 to 2 s each on 4 vCPUs (AMD EPYC), summing to 5 s.", "HSE06+SOC single point with band energies, 3 runs (16 atoms, 3×3×3 k-mesh, light settings): from 82 s to 2.1 min (both of those: bands at 9 k-points) on 16 vCPUs (AMD EPYC), summing to 5.0 min.", "BoltzTraP2, band interpolation and Boltzmann transport (16 atoms, 7 bands, 325 irreducible k-points): 6 s on 4 vCPUs (AMD EPYC).", "BoltzTraP2, band interpolation and search for valleys (16 atoms, 7 bands, 325 irreducible k-points): 4 s on 4 vCPUs (AMD EPYC).", "Together these used 2.2 vCPU-hours."]}}